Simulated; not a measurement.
{"formula": "Ca2Mg(CO3)3", "space_group": "P31c", "property": "band gap", "method": {"name": "HSE06, without phonons or spin–orbit coupling, but for the values that name the coupling", "program": "dft"}, "values": {"band_gap_eV": 6.69, "gap_type": "indirect", "valence_top_at": "H", "conduction_bottom_at": "Γ", "least_direct_gap_eV": 7.16, "least_direct_gap_at": "Γ", "band_gap_with_spin_orbit_eV": 6.69}, "structure": {"cell": {"a": 4.843, "c": 16.598}, "sites": [["Ca", "2a", 0, 0, 0], ["Ca", "2b", "1/3", "2/3", 0.1816], ["Mg", "2b", "1/3", "2/3", 0.8394], ["C", "2a", 0, 0, 0.2667], ["C", "2b", "1/3", "2/3", 0.4115], ["C", "2b", "1/3", "2/3", 0.5936], ["O", "6c", 0.0389, 0.2827, 0.7657], ["O", "6c", 0.0516, 0.6305, 0.4129], ["O", "6c", 0.0725, 0.6752, 0.5933]], "relaxed_in": "r²SCAN", "starting_structure": "a calculated one from the Materials Project"}, "ground_state": {"method": "r²SCAN", "program": "dft", "energy_above_hull_meV_per_atom": 12, "band_gap_eV": 5.36, "magnetic_order": "none"}, "notes_on_the_results": {"notes": ["Spin–orbit coupling doesn't change the gap in r²SCAN on this structure, and so is taken not to change HSE06's."], "on_the_method": {"known_error": "In our tests on 19 crystals other than halides to which it gave over 6 eV, HSE06 missed the measured gap, mostly an edge of absorption, by 0.65 eV on average, and was usually too narrow."}}, "run_times": {"this_property": ["HSE06 single point with band energies (30 atoms, 32 k-points, bands at 2 k-points): 68 s on 16 vCPUs (AMD EPYC).", "r²SCAN+SOC single point with band energies (30 atoms, 48 k-points, with a search for the band edges over many further k-points): 98 s on 16 vCPUs (AMD EPYC).", "Together these used 44 vCPU-minutes.", "Of these, the runs added for a study of the band edges with spin–orbit coupling (methods run: r²SCAN+SOC) used 26 vCPU-minutes.", "A calculation may also rest on runs that weren't added for it."]}}